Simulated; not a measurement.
{"formula": "Tl2Nb6VCl18", "space_group": "R-3", "property": "refractive index and optical absorption", "method": {"name": "r²SCAN+U by independent particles, moved to HSE06's gap, without excitons, local fields, phonons or spin–orbit coupling", "program": "dft", "known_error": "We have no test on magnets, and in our tests on 54 other crystals with direct gaps over 1.2 eV, it missed the refractive index measured below the gap by 3% on average."}, "notes": ["In a magnet one shift for all transitions is crude, and those within an ion's own shell, which colour many such crystals, are missing. If p, d or f levels of Tl form a band edge, spin–orbit coupling mixes them, which can brighten a weak or forbidden transition, though not one that parity forbids.", "HSE06 can hold up moments and open a false gap in a compound that is really a metal, as many with one d electron or a mixed valence are.", "The onsets share the error of HSE06's gap. In our tests on 44 magnetic insulators of 3d metals, HSE06 missed the measured gap, mostly an edge of absorption, by 0.7 eV on average, and was usually too wide.", "The remaining notes are on the crystal's structure and ground state.", "In our tests on five chlorides and bromides, the gap in r²SCAN with a U was up to 1.5 eV too narrow.", "r²SCAN+U can choose the wrong magnetic order, or give one to a crystal that really has none."], "caution": "Some of these results are doubtful; see the notes after them.", "structure": {"cell": {"a": 9.202, "c": 25.345}, "sites": [["Tl", "6c", 0, 0, 0.278], ["Nb", "18f", 0.0439, 0.2016, 0.547], ["V", "3a", 0, 0, 0], ["Cl", "18f", 0.029, 0.2409, 0.9419], ["Cl", "18f", 0.0482, 0.2442, 0.1675], ["Cl", "18f", 0.0508, 0.2364, 0.389]], "relaxed_in": "r²SCAN+U (U = 1 eV on V)", "starting_structure": "a measured one from the Crystallography Open Database"}, "values": {"refractive_index_at_long_wavelengths": 2.66, "electronic_permittivity": 7.06, "refractive_index_at_589_nm": 2.13, "refractive_index_at_589_nm_by_polarisation": {"across c": 2.1, "along c": 2.18}, "birefringence_at_long_wavelengths": 0.04, "birefringence_at_589_nm": 0.075, "abbe_number": null, "onset_of_direct_absorption_at_1_per_μm_eV": 1.37, "onset_above_band_gap_eV": 0.08, "onset_of_direct_absorption_at_10_per_μm_eV": 1.47, "direct_absorption_at_589_nm_per_μm": 2.0, "efficiency_of_an_ideal_solar_cell_0.5_μm_thick_by_direct_absorption_percent": 26.2}, "ground_state": {"method": "r²SCAN+U", "program": "dft", "energy_above_hull_meV_per_atom": 2, "magnetic_order": "ferromagnetic", "kind_of_order_is_decided_in_this_method": false}, "notes_on_the_results": {"notes": ["Every transition is moved up by 0.38 eV, which makes the least direct gap 1.37 eV, as in HSE06. The band gap in HSE06 is 1.29 eV, and without a phonon or the flip of a spin nothing is absorbed between the two.", "The transition across r²SCAN+U's least direct gap, at Γ, is weak: its Kane energy 2|p|²/m is 0.78 eV, as a mean over polarisations (0.00 across c and 2.3 along c). That is summed over the 2 transitions within about 0.03 eV of the lowest. The first transition at that point whose mean Kane energy is 1 eV or more lies 0.04 eV higher.", "The polarisations' onsets lie close together: their spread, from where one reaches 1 per μm to where all do, is 0.02 eV.", "Up to 8 eV, the mean ε₂, smoothed, has 5 peaks, of which the lowest in energy and the most prominent are 9.5 at 1.6 eV, 10 at 3.2 eV, 8.6 at 4.8 eV and 6.0 at 6.6 eV.", "Light of 589 nm lies above the direct gap, so the index there is the real part of a complex one, which we haven't tested and which can change fast with the wavelength. The mean index rises by 1.4141 from 656 to 486 nm, for an Abbe number of 0.8, which doesn't count, since the crystal absorbs at or near those wavelengths.", "Sunlight (AM1.5G) offers 36.2 mA/cm² above the band gap of 1.29 eV, of which a film 500 nm thick on a mirror, with no reflection at its front, absorbs 28.9 by direct transitions. With only the radiative loss of a perfect absorber with that gap, a film's efficiency would be 26.2%.", "The remaining notes are on the crystal's structure and ground state.", "The magnetic order is undecided, since the lowest states are too close to rank with confidence. The spins lie 9.2 Å or more apart and hardly couple, so they would be paramagnetic at all but the lowest temperatures."]}, "run_times": {"this_property": ["HSE06 single point with band energies (27 atoms, 16 k-points, bands at 3 k-points, spin-polarised): 87 s on 16 vCPUs (AMD EPYC).", "PBEsol+U single point (27 atoms, 9 k-points, spin-polarised): 25 s on 4 vCPUs (AMD EPYC).", "HSE06 single point (27 atoms, 16 k-points, spin-polarised): 5.3 min on 16 vCPUs (AMD EPYC).", "r²SCAN+U single point with independent-particle optics, 2 runs (27 atoms, 4×4×4 k-mesh, spin-polarised): 49 s (1 k-point for the optics, 74 empty bands) and 46 min (150 empty bands) on 16 vCPUs (AMD EPYC).", "Together these used 14 vCPU-hours."]}}